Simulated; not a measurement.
{"formula": "SrPd4Al8", "space_group": "I4/mmm", "property": "Bader charges", "method": {"name": "r²SCAN, with Bader's analysis of the density", "program": "our DFT code", "known_error": "In our tests on over 100 crystals, our DFT code's and VASP's mean charges of an element differed by 0.01 e in the median, and by about 0.3 e at most, in perchlorates, where our DFT code's match a calculation with all the electrons."}, "notes": ["Sites are numbered by element in the order of the structure's list, and are given only where an element's atoms differ by 0.05 e or more.", "A Bader charge is not an oxidation state: in a salt it's usually smaller, and in an alloy it also counts how the atoms share the space.", "Our own script averages the atoms' charges, and gives any maximum of the density on a bond between two like atoms of a non-metal or metalloid to those atoms.", "Electrons between the atoms, as in an electride, count as an atom's unless the density has a maximum there."], "structure": {"cell": {"a": 8.9, "c": 5.418}, "sites": [["Sr", "2a", 0, 0, 0], ["Pd", "8f", 0.25, 0.25, 0.25], ["Al", "8i", 0.3507, 0, 0], ["Al", "8j", 0.2736, 0.5, 0]], "relaxed_in": "r²SCAN", "starting_structure": "a calculated one from the Alexandria database"}, "values": {"mean_charges_e": {"Sr": 1.27, "Pd": -2.18, "Al": 0.93}, "charges_of_unlike_sites_e": {"Al1": 0.72, "Al2": 1.14}, "mean_basin_volumes_Å3": {"Sr": 17.1, "Pd": 25.1, "Al": 12.2}}, "ground_state": {"method": "r²SCAN", "program": "our DFT code", "energy_above_hull_meV_per_atom": 38, "magnetic_order": "none"}, "run_times": {"this_property": ["Our DFT code, r²SCAN single point with Bader charges (13 atoms, 384 k-points): 44 s on 4 vCPUs (AMD EPYC)."]}}